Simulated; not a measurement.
{"formula": "SrBiSe2F", "space_group": "P4/nmm", "property": "point defect", "of": {"defect": "Se vacancy", "site": ["Se", "2c", 0.25, 0.25, 0.8141]}, "method": {"name": "DD-RSH-CAM supercell at one k-point, with the atoms held where r²SCAN+rVV10 left them after a search in PBEsol, and corrected for its size", "program": "VASP 6.6.1, with our DFT code for the band gap and the permittivities, and pydefect 0.10.1 for the correction", "known_error": "Seven anion vacancies' levels were 0.2 eV from measured ones on average."}, "notes": ["A shallow level's depth isn't the hybrid's own, since the model takes its mass and permittivity from the study in r²SCAN. In our tests on seven alkali halides, DD-RSH-CAM's gap was within 0.45 eV of the measured one in five, and 0.8 and 1.3 eV too wide in the two fluorides. So this gap may be too wide, and levels may lie nearer one edge or both than is given.", "The remaining notes are on the crystal's structure and ground state.", "The ground state's two gaps alone don't show whether spin–orbit coupling has inverted the bands.", "Without spin–orbit coupling, the gap in r²SCAN+rVV10 of a compound of Pb, Bi or Po can be far wider than the real one, as it is in PbTe and Bi₂Te₃.", "With spin–orbit coupling a gap in r²SCAN+rVV10 is usually too narrow, unless the bands are inverted, so it needn't be nearer the real one than the gap without."], "caution": "Some of these results are doubtful; see the notes after them.", "structure": {"origin_choice": 2, "cell": {"a": 4.143, "c": 14.498}, "sites": [["Sr", "2c", 0.25, 0.25, 0.0959], ["Bi", "2c", 0.25, 0.25, 0.6334], ["Se", "2c", 0.25, 0.25, 0.396], ["Se", "2c", 0.25, 0.25, 0.8141], ["F", "2a", 0.75, 0.25, 0]], "relaxed_in": "r²SCAN+rVV10", "starting_structure": "a calculated one, made by putting other elements into a structure from the Materials Project or the Crystallography Open Database and relaxing it with the learned potential PET-OMat"}, "values": {"host_band_gap_eV": 0.93, "stable_charges": [2, 1, 0], "further_charges_may_be_stable": true, "transition_levels": [{"charges": "+2/+1", "above_valence_band_eV": 0.93, "below_conduction_band_eV": 0.0, "kind": "shallow donor"}, {"charges": "+1/0", "above_valence_band_eV": 0.93, "below_conduction_band_eV": 0.0, "kind": "shallow donor"}]}, "ground_state": {"method": "r²SCAN+rVV10", "program": "our DFT code", "energy_above_hull_meV_per_atom": 7, "magnetic_order": "none"}, "notes_on_the_results": {"notes": ["By its imaginary polar vibration the perfect crystal would distort at 0 K, and these numbers are for the undistorted form.", "Charges from +2 to 0 were calculated, in a supercell of 80 atoms whose images lie 11.7 Å apart. There, at one mean-value k-point, away from Γ, VASP relaxed seven defect structures with PBEsol, and then, with r²SCAN+rVV10, the best at each charge that the defect held. A relaxation stops, often at its first step in the second functional, once it is predicted to gain under 4 meV more in the first or 8 meV in the second, and that gain is counted. One that runs out of steps may have up to 50 meV left. The size correction (after Kumagai and Oba) uses a static permittivity taken as 16 to over 200 by axis. In our DFT code's perturbation theory with r²SCAN a polar vibration is imaginary, at 40i cm⁻¹, so the crystal has no static permittivity of its own, and that vibration is taken as real and very soft. Of two sites it is on the one that is lowest at a charge of +2, by 1.06 eV in PBEsol. Its other charges were started only there, and on another site its levels may differ.", "VASP then ran DD-RSH-CAM on three of the defect's structures and on the perfect cell, with the atoms held. Those are the states that were stable in r²SCAN or might become so, and the hybrid hasn't tested any other charge. The valence-band top is the perfect cell's highest level, moved by r²SCAN's step from its k-point to the true top, and the gap of 0.9 eV is DD-RSH-CAM's by our DFT code. These values leave out spin–orbit coupling, which narrows the ground state's gap by 0.48 eV. DD-RSH-CAM's share of exact exchange falls from 100% at short range to 7% at long range, which is the inverse of the crystal's electronic permittivity, and is half way between at 0.4 Å.", "As the Fermi level rises through the gap, the defect's charge goes from +2 to +1, then 0. (+2/+1) is shallow: no deeper state of its electron was found, and a hydrogen-like model with a calculated band mass of 0.2 free-electron masses binds it by under 0.01 eV. (+1/0) is shallow: no deeper state of its electron was found, and a hydrogen-like model with a calculated band mass of 0.2 free-electron masses binds it by under 0.01 eV. No negative state was found to be stable in the gap.", "Counting from the valence-band top, the study from r²SCAN+rVV10's energies, in HSE06's gap of 1.0 eV, has (+2/+1) shallow, under 0.01 eV from the conduction-band bottom by a hydrogen-like model; (+1/0) shallow, under 0.01 eV from the conduction-band bottom by a hydrogen-like model.", "At a charge of +2, its nearest Bi (at first 2.62 Å away) moves about 0.75 Å outwards.", "In DD-RSH-CAM some of the charge is in a band at a charge of +1, so that state is left out.", "No run was made at a negative charge, since the search stops where PBEsol shows no level of the defect's own for more electrons, so such a state isn't ruled out.", "These further numbers aren't settled. A state at a charge of +1 isn't counted, since some of the charge is in a band. If it is counted, then by DD-RSH-CAM's own states, at +2, +1 and 0, (+2/+1) lies 0.52 eV inside the conduction band. The energy of so spread an electron depends on the cell. At its one k-point, the perfect crystal's lowest empty level lies 0.72 eV above the conduction-band bottom, and the electron gains up to 0.11 eV by exchange with itself."]}, "run_times": {"this_property": ["Our DFT code, r²SCAN DFPT permittivity and Born charges with their ground state (10 atoms, 128 k-points, 1,024-point k-mesh for the density and further k-points of its own for the field's response): 62 s on 16 vCPUs (AMD EPYC).", "Our DFT code, RPA@r²SCAN dielectric matrix at one q-point with its ground state (10 atoms, 4 k-points, 1,038 empty bands, 150 eV screening cutoff): 44 s on 16 vCPUs (AMD EPYC).", "Our DFT code, DD-RSH-CAM single point (10 atoms, 98 k-points): 95 s on 16 vCPUs (Intel Xeon).", "Our DFT code, DD-RSH-CAM's screened stand-in single point with band energies (10 atoms, 98 k-points, bands at 2 k-points): 98 s on 16 vCPUs (AMD EPYC).", "Our DFT code, r²SCAN single point, 2 runs (10 atoms): 9 s (32 k-points) and 15 s (243 k-points) on 4 vCPUs (AMD EPYC).", "Our DFT code, r²SCAN single point with band energies (10 atoms, 128 k-points, bands at 79 k-points): 9 s on 16 vCPUs (AMD EPYC).", "Our DFT code, r²SCAN single point with band energies, 4 runs (10 atoms, 128 k-points): from 12 s (bands at 14 k-points) to 15 s (bands at 24 k-points) on 4 vCPUs (AMD EPYC), summing to 52 s.", "Our DFT code, HSE06 single point with band energies (10 atoms, 98 k-points, bands at 3 k-points): 98 s on 16 vCPUs (AMD EPYC).", "Our DFT code, r²SCAN single point with band energies (10 atoms, 98 k-points, bands at 4 k-points): 12 s on 4 vCPUs (Intel Xeon).", "Our DFT code, r²SCAN DFPT Γ-point phonons, permittivity and Born charges with their ground state (10 atoms, 128 k-points, 1,024-point k-mesh for the density and further k-points of its own for the field's response): 53 s on 16 vCPUs (AMD EPYC).", "pydefect, finite-size charge corrections, 8 runs: 3 to 5 s each on 4 vCPUs, summing to 31 s.", "Its runs, timed or not, include those on the perfect crystal, and the semilocal search for the defect's structures."]}}